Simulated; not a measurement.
{"formula": "Sr3CrN4", "space_group": "Pmn2_1", "property": "spontaneous polarisation and its reversal", "method": {"name": "r²SCAN, with a search for a non-polar structure from which the Berry phase could be followed, at 0 K", "program": "The DFT code, with our own scripts for that search", "known_error": "The error of these figures isn't known, since our tests against measurement counted no such run."}, "notes": ["Of four far references that were found, DFT was given only the one that a learned potential, PET-OMat, chose after relaxing each itself. No value here is the potential's.", "References were sought only in the crystal's primitive cell. An antipolar order that needs a larger cell wasn't tried, and could lie far lower, even below the crystal.", "The remaining notes are on the crystal's structure and ground state.", "The gap in r²SCAN is typically 20 to 30% too narrow, by our tests."], "caution": "Some of these results are doubtful; see the notes after them.", "structure": {"cell": {"a": 7.723, "b": 6.824, "c": 5.509}, "sites": [["Sr", "2a", 0, 0.1289, 0], ["Sr", "4b", 0.24, 0.3272, 0.4994], ["Cr", "2a", 0, 0.8168, 0.4544], ["N", "2a", 0, 0.0703, 0.5221], ["N", "2a", 0, 0.8055, 0.145], ["N", "4b", 0.194, 0.6975, 0.5413]], "relaxed_in": "r²SCAN", "starting_structure": "a guess, made by putting other elements into a known structure and scaling its cell"}, "values": {"spontaneous_polarisation_μC_per_cm2": null, "switching_barrier_upper_bound_meV_per_atom": null, "polar_well_depth_upper_bound_meV_per_atom": null, "ideal_switching_field_upper_bound_MV_per_cm": null}, "ground_state": {"method": "r²SCAN", "program": "dft", "energy_above_hull_meV_per_atom": 169, "magnetic_order": "none"}, "notes_on_the_results": {"notes": ["No polarisation or barrier is given. The reference is a non-polar structure halfway to the reversed crystal, but the electrons' state and its Berry phase couldn't be followed smoothly to it. Each atom is taken straight to a nearby place of its kind in the reversed copy, so routes on which a group turns far, and most on which layers slide, aren't tried.", "Relaxed with its symmetry held, the reference has space group Pmmn, and came out 272 meV per atom above the crystal.", "With its own axes and origin (choice 2), it has a = 5.004 Å, b = 7.9 Å and c = 7.194 Å, with Sr at 2a (0.25, 0.25, 0.1156), Sr at 4e (0.25, 0.5125, 0.6739), Cr at 2b (0.25, 0.75, 0.1882), N at 2a (0.25, 0.25, 0.7998), N at 2b (0.25, 0.75, 0.9481) and N at 4e (0.25, 0.5579, 0.304).", "This reference did relax, but we give no depth for the polar well where a calculation on its route failed or is in doubt.", "The search went on to far references, which take a large shear, or a shift of over 1.2 Å for some atom or 0.56 Å as a root mean square. Their paths' values are printed only for comparison, since a real crystal may well not switch by so long a route.", "A far one, in space group Cmcm, lies 279 meV per atom above the crystal. Its unrelaxed path's barrier is 279 meV per atom, and it carries 67.5 μC/cm².", "The remaining notes are on the crystal's structure and ground state.", "The crystal lies 169 meV per atom above another structure of this formula, a measured one (COD 8100364) in space group Pbca."]}, "run_times": {"this_property": ["r²SCAN relaxation (16 atoms, 36 k-points, 8 steps): 15 s on 4 vCPUs (AMD EPYC).", "r²SCAN relaxation, 3 runs (16 atoms): from 7 s (72 k-points, 4 steps) to 23 s (48 k-points, 9 steps) on 16 vCPUs, summing to 49 s.", "r²SCAN single point, 2 runs (16 atoms, 144 k-points): 14 to 28 s each on 4 vCPUs.", "r²SCAN single point with band energies, 2 runs (16 atoms): 16 s (96 k-points, bands at 102 k-points) and 27 s (72 k-points, bands at 111 k-points) on 16 vCPUs (Intel Xeon).", "r²SCAN single point with band energies, 2 runs (16 atoms): 11 s (96 k-points, bands at 21 k-points) and 13 s (72 k-points, bands at 22 k-points) on 4 vCPUs (AMD EPYC).", "r²SCAN single point with Berry-phase polarisation, 13 runs (16 atoms, 175 k-points): 12 to 47 s each on 4 vCPUs, summing to 8.2 min.", "r²SCAN single point with Berry-phase polarisation, 17 runs (16 atoms, 175 k-points): 8 to 27 s each on 16 vCPUs, summing to 5.2 min.", "The learned potential PET-OMat, screening of polarisation-switching paths (16 atoms, 4 paths): 22 s on 4 vCPUs (AMD EPYC).", "Together these used 2.5 vCPU-hours."]}}